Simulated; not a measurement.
{"material": "La(111) on LiF(001) (rock salt structure)", "family": "metal films on oxides and halides", "design": {"metal": "La(111)", "substrate": "LiF(001)"}, "interface": "La(111) on LiF(001) (rock salt structure)", "metal_structure": "fcc", "model": "A clean film on a clean face, at 0 K. It is strained to a common cell with at least six of its atoms to a layer, and never to a smaller one or a multiple of that, even where the two lattices match, so it usually meets the face at many different sites. The work of adhesion is the work to part them, or twice the metal's surface energy if that is less. The contact angle follows from it by the Young–Dupré equation.", "method": "r²SCAN+rVV10 with PAW, in the DFT code. The learned potential PET-MAD searched for the face's reconstruction and the film's placing, and DFT relaxed the lowest that it found, with the ceramic's lower half held and the film's outer layers rigid. There is no dipole correction. Each material's crystal, the ceramic's surface energy and the metal's were calculated once beforehand, and aren't among this design's timed runs. The crystals are from the DFT code, and a surface energy whose method isn't given above is from the DFT code.", "check_against_measurements": {"summary": "The work of adhesion was compared with published wetting, mostly read at second hand (Harding 1970, Ogino 1973, Li 1992, Gladkikh 2015, and others). Nearly all is of liquid drops, whose works were divided by 0.78, the median ratio of the liquids' measured tensions to the calculated surface energies. On 46 pairs, changes were 0.73 J/m² off, against 0.84 for predicting none, but changes of substrate alone were no better than predicting none, and Fe, Co and Ni on silica came out about 1 J/m² too low. So the least change is supported only for a change of metal. A single contact angle, fitted to all pairs, does better, at 0.60. Pairs that reacted in the laboratory were left out, though some are allowed here, such as Ti on MgO. The angle was not scored, and the height and the barrier are unchecked. Three pairs that were found later, on Y₂O₃ and BaTiO₃, were missed by 0.4 to 0.6 J/m², and leave those figures nearly as they are. Only 16 of the listed crystals were compared, so the rest are unchecked, as are films of Sb, Bi and compounds.", "properties": {"work of adhesion": {"bar": "missed, with an error in a change of 0.73 J/m² where at most 0.45 was allowed, and 73% of signs right where 80% were needed", "least_change_taken_as_resolved": "0.8 J/m²"}}, "failed": {"a work of adhesion's change between two substrates": "an error in a change of 0.68 J/m², against a bar of 0.45 and 0.60 for predicting no change"}}, "work_of_adhesion_J_per_m2": 0.28, "work_to_part_J_per_m2": 0.28, "work_to_part_before_sides_relax_J_per_m2": 0.42, "work_to_part_by_PET_MAD_J_per_m2": 0.42, "given_back_as_sides_relax_J_per_m2": {"film": 0.05, "ceramic": 0.09}, "contact_angle_degrees": 132, "metal_surface_energy_J_per_m2": 0.85, "ceramic_surface_energy_mean_of_both_faces_J_per_m2": 0.54, "first_layer_above_highest_ceramic_atom_angstrom": 3.1, "first_layer_to_nearest_ceramic_atom": {"La–F": {"least_angstrom": 2.65, "mean_angstrom": 3.56, "film_atoms": 8, "film_atoms_near_the_least": 2, "near_means_within_angstrom": 0.35}, "La–Li": {"least_angstrom": 3.48, "mean_angstrom": 3.78, "film_atoms": 8, "film_atoms_near_the_least": 4, "near_means_within_angstrom": 0.35}}, "in_the_top_angstrom_of_a_cell_of_the_bare_face": "1 F and 1 Li", "area_angstrom2": 94.7, "film_principal_strains": [0.0474, -0.0458], "angle_as_laid_between_film_shortest_in_plane_bond_and_face_shortest_repeat_degrees": 5.7, "k_mesh": [4, 2, 1], "electron_barrier_with_HSE06_edges_eV": 4.65, "ceramic_HSE06_gap_on_its_mesh_eV": 11.78, "barrier_range_over_the_middle_atoms_eV": 0.38, "barrier_definition": "The bulk's HSE06 conduction edge, lined up on the electrostatic potential at the slab's middle atoms, less the slab's r²SCAN+rVV10 Fermi level. The range is the span of those atoms' line-ups. That span is between single sites of a thin, relaxed slab, and isn't the mean's error. In 173 test designs the innermost atoms alone moved the mean by at most about 0.25 eV.", "structure_relaxed_by_PET_MAD": {"cell_angstrom": [[2.81, 5.619, 0.0], [-14.048, 5.619, 0.0], [0.0, 0.0, 31.09]], "elements": ["F", "F", "F", "F", "F", "F", "F", "F", "F", "F", "F", "F", "Li", "Li", "Li", "Li", "Li", "Li", "Li", "Li", "Li", "Li", "Li", "Li", "F", "F", "F", "F", "F", "F", "F", "F", "F", "F", "F", "F", "Li", "Li", "Li", "Li", "Li", "Li", "Li", "Li", "Li", "Li", "Li", "Li", "F", "F", "F", "F", "F", "F", "F", "F", "F", "F", "F", "F", "Li", "Li", "Li", "Li", "Li", "Li", "Li", "Li", "Li", "Li", "Li", "Li", "F", "F", "F", "F", "F", "F", "F", "F", "F", "F", "F", "F", "Li", "Li", "Li", "Li", "Li", "Li", "Li", "Li", "Li", "Li", "Li", "Li", "F", "F", "F", "F", "F", "F", "F", "F", "F", "F", "F", "F", "Li", "Li", "Li", "Li", "Li", "Li", "Li", "Li", "Li", "Li", "Li", "Li", "La", "La", "La", "La", "La", "La", "La", "La", "La", "La", "La", "La", "La", "La", "La", "La", "La", "La", "La", "La", "La", "La", "La", "La", "La", "La", "La", "La", "La", "La", "La", "La"], "positions_angstrom": [[-9.834, 7.026, 5.5], [-9.834, 9.835, 5.5], [-7.024, 7.026, 5.5], [-9.834, 4.216, 5.5], [-4.215, 4.216, 5.5], [-4.215, 7.026, 5.5], [-7.024, 4.216, 5.5], [-1.405, 4.216, 5.5], [-1.405, 7.026, 5.5], [-12.643, 7.026, 5.5], [1.404, 4.216, 5.5], [-1.405, 1.407, 5.5], [-11.238, 5.622, 5.559], [-11.238, 8.431, 5.559], [-8.428, 5.622, 5.559], [-8.428, 8.431, 5.559], [-5.619, 2.812, 5.559], [-5.619, 5.622, 5.559], [-5.619, 8.431, 5.559], [-2.809, 2.812, 5.559], [-2.809, 5.622, 5.559], [0.0, 0.003, 5.559], [0.0, 2.812, 5.559], [0.0, 5.622, 5.559], [-11.238, 5.621, 7.512], [-11.238, 8.43, 7.512], [-8.428, 5.621, 7.512], [-8.428, 8.43, 7.512], [-5.619, 2.812, 7.512], [-5.619, 5.621, 7.512], [-5.619, 8.43, 7.512], [-2.809, 2.812, 7.512], [-2.809, 5.621, 7.512], [0.0, 0.002, 7.512], [0.0, 2.812, 7.512], [0.0, 5.621, 7.512], [-9.833, 7.026, 7.5], [-9.833, 9.835, 7.5], [-7.023, 7.026, 7.5], [-9.833, 4.216, 7.5], [-4.214, 4.216, 7.5], [-4.214, 7.026, 7.5], [-7.023, 4.216, 7.5], [-1.404, 4.216, 7.5], [-1.404, 7.026, 7.5], [-12.642, 7.026, 7.5], [1.405, 4.216, 7.5], [-1.404, 1.407, 7.5], [-9.833, 7.024, 9.497], [-9.833, 9.833, 9.497], [-7.024, 7.024, 9.497], [-9.833, 4.214, 9.497], [-4.214, 4.214, 9.497], [-4.214, 7.024, 9.497], [-7.024, 4.214, 9.497], [-1.405, 4.214, 9.497], [-1.405, 7.024, 9.497], [-12.643, 7.024, 9.497], [1.405, 4.214, 9.497], [-1.405, 1.405, 9.497], [-11.238, 5.619, 9.497], [-11.238, 8.428, 9.497], [-8.428, 5.619, 9.497], [-8.428, 8.428, 9.497], [-5.619, 2.81, 9.497], [-5.619, 5.619, 9.497], [-5.619, 8.428, 9.497], [-2.81, 2.81, 9.497], [-2.81, 5.619, 9.497], [0.0, 0.0, 9.497], [0.0, 2.81, 9.497], [0.0, 5.619, 9.497], [-11.217, 5.617, 11.629], [-11.213, 8.426, 11.617], [-8.46, 5.636, 11.584], [-8.439, 8.451, 11.617], [-5.607, 2.804, 11.491], [-5.609, 5.63, 11.497], [-5.629, 8.45, 11.533], [-2.787, 2.789, 11.572], [-2.787, 5.607, 11.529], [2.794, 5.616, 11.593], [-0.038, 2.799, 11.605], [-0.008, 5.609, 11.594], [-9.824, 7.034, 11.413], [-9.831, 9.843, 11.457], [-7.02, 7.032, 11.452], [-9.823, 4.222, 11.411], [-4.21, 4.222, 11.413], [-4.215, 7.036, 11.399], [-7.025, 4.229, 11.422], [-1.413, 4.204, 11.399], [-1.406, 7.021, 11.421], [-12.644, 7.025, 11.508], [1.396, 4.198, 11.482], [-1.414, 1.392, 11.398], [-9.778, 7.046, 13.882], [-9.828, 9.904, 13.778], [-6.965, 7.001, 13.532], [-9.741, 4.161, 13.818], [-4.215, 4.238, 13.508], [-4.189, 7.05, 13.543], [-6.971, 4.213, 13.493], [-1.498, 4.233, 13.794], [-1.455, 7.057, 13.604], [-12.662, 7.026, 13.587], [1.362, 4.179, 13.61], [-1.478, 1.353, 13.852], [-11.215, 5.652, 13.541], [-11.254, 8.448, 13.544], [-8.329, 5.6, 13.495], [-8.359, 8.444, 13.518], [-5.62, 2.855, 13.331], [-5.588, 5.623, 13.357], [-5.558, 8.402, 13.416], [-2.892, 2.81, 13.456], [-2.848, 5.662, 13.39], [2.771, 5.613, 13.495], [-0.03, 2.78, 13.526], [-0.054, 5.568, 13.492], [-3.247, 11.473, 16.88], [-2.797, 7.788, 16.667], [-6.67, 12.705, 16.616], [-6.517, 9.505, 16.656], [-10.103, 14.463, 16.893], [-9.908, 10.498, 16.683], [-13.488, 15.591, 16.541], [-13.183, 12.454, 16.594], [-4.192, 8.051, 19.319], [-1.006, 10.092, 19.17], [-7.684, 9.282, 19.372], [-4.56, 11.481, 19.582], [-11.193, 10.904, 19.392], [-8.06, 12.859, 19.279], [-14.656, 12.157, 19.22], [-11.559, 14.362, 19.599], [-3.319, 9.809, 22.57], [-2.968, 6.298, 22.57], [-6.831, 11.214, 22.57], [-6.48, 7.702, 22.57], [-10.343, 12.619, 22.57], [-9.992, 9.107, 22.57], [-13.855, 14.024, 22.57], [-13.504, 10.512, 22.57], [-2.383, 11.682, 25.59], [-2.032, 8.171, 25.59], [-5.895, 13.087, 25.59], [-5.544, 9.575, 25.59], [-9.407, 14.492, 25.59], [-9.056, 10.98, 25.59], [-12.919, 15.897, 25.59], [-12.567, 12.385, 25.59]]}, "structure_relaxed_by_DFT": {"cell_angstrom": [[2.81, 5.619, 0.0], [-14.048, 5.619, 0.0], [0.0, 0.0, 31.09]], "elements": ["F", "F", "F", "F", "F", "F", "F", "F", "F", "F", "F", "F", "Li", "Li", "Li", "Li", "Li", "Li", "Li", "Li", "Li", "Li", "Li", "Li", "F", "F", "F", "F", "F", "F", "F", "F", "F", "F", "F", "F", "Li", "Li", "Li", "Li", "Li", "Li", "Li", "Li", "Li", "Li", "Li", "Li", "F", "F", "F", "F", "F", "F", "F", "F", "F", "F", "F", "F", "Li", "Li", "Li", "Li", "Li", "Li", "Li", "Li", "Li", "Li", "Li", "Li", "F", "F", "F", "F", "F", "F", "F", "F", "F", "F", "F", "F", "Li", "Li", "Li", "Li", "Li", "Li", "Li", "Li", "Li", "Li", "Li", "Li", "F", "F", "F", "F", "F", "F", "F", "F", "F", "F", "F", "F", "Li", "Li", "Li", "Li", "Li", "Li", "Li", "Li", "Li", "Li", "Li", "Li", "La", "La", "La", "La", "La", "La", "La", "La", "La", "La", "La", "La", "La", "La", "La", "La", "La", "La", "La", "La", "La", "La", "La", "La", "La", "La", "La", "La", "La", "La", "La", "La"], "positions_angstrom": [[-9.834, 7.026, 5.5], [-9.834, 9.835, 5.5], [-7.024, 7.026, 5.5], [-9.834, 4.216, 5.5], [-4.215, 4.216, 5.5], [-4.215, 7.026, 5.5], [-7.024, 4.216, 5.5], [-1.405, 4.216, 5.5], [-1.405, 7.026, 5.5], [-12.643, 7.026, 5.5], [1.404, 4.216, 5.5], [-1.405, 1.407, 5.5], [-11.238, 5.622, 5.559], [-11.238, 8.431, 5.559], [-8.428, 5.622, 5.559], [-8.428, 8.431, 5.559], [-5.619, 2.812, 5.559], [-5.619, 5.622, 5.559], [-5.619, 8.431, 5.559], [-2.809, 2.812, 5.559], [-2.809, 5.622, 5.559], [0.0, 0.003, 5.559], [0.0, 2.812, 5.559], [0.0, 5.622, 5.559], [-11.238, 5.621, 7.512], [-11.238, 8.43, 7.512], [-8.428, 5.621, 7.512], [-8.428, 8.43, 7.512], [-5.619, 2.812, 7.512], [-5.619, 5.621, 7.512], [-5.619, 8.43, 7.512], [-2.809, 2.812, 7.512], [-2.809, 5.621, 7.512], [0.0, 0.002, 7.512], [0.0, 2.812, 7.512], [0.0, 5.621, 7.512], [-9.833, 7.026, 7.5], [-9.833, 9.835, 7.5], [-7.023, 7.026, 7.5], [-9.833, 4.216, 7.5], [-4.214, 4.216, 7.5], [-4.214, 7.026, 7.5], [-7.023, 4.216, 7.5], [-1.404, 4.216, 7.5], [-1.404, 7.026, 7.5], [-12.642, 7.026, 7.5], [1.405, 4.216, 7.5], [-1.404, 1.407, 7.5], [-9.833, 7.024, 9.497], [-9.833, 9.833, 9.497], [-7.024, 7.024, 9.497], [-9.833, 4.214, 9.497], [-4.214, 4.214, 9.497], [-4.214, 7.024, 9.497], [-7.024, 4.214, 9.497], [-1.405, 4.214, 9.497], [-1.405, 7.024, 9.497], [-12.643, 7.024, 9.497], [1.405, 4.214, 9.497], [-1.405, 1.405, 9.497], [-11.238, 5.619, 9.497], [-11.238, 8.428, 9.497], [-8.428, 5.619, 9.497], [-8.428, 8.428, 9.497], [-5.619, 2.81, 9.497], [-5.619, 5.619, 9.497], [-5.619, 8.428, 9.497], [-2.81, 2.81, 9.497], [-2.81, 5.619, 9.497], [0.0, 0.0, 9.497], [0.0, 2.81, 9.497], [0.0, 5.619, 9.497], [-11.213, 5.647, 11.516], [-11.216, 8.415, 11.519], [-8.448, 5.653, 11.492], [-8.444, 8.424, 11.498], [-5.611, 2.803, 11.448], [-5.622, 5.621, 11.448], [-5.624, 8.437, 11.456], [-2.787, 2.775, 11.502], [-2.801, 5.608, 11.464], [2.792, 5.634, 11.521], [-0.02, 2.784, 11.522], [0.019, 5.622, 11.506], [-9.825, 7.032, 11.418], [-9.827, 9.844, 11.517], [-7.012, 7.026, 11.481], [-9.816, 4.226, 11.492], [-4.214, 4.213, 11.47], [-4.214, 7.022, 11.463], [-7.021, 4.213, 11.464], [-1.42, 4.202, 11.501], [-1.411, 7.019, 11.488], [-12.638, 7.024, 11.531], [1.405, 4.204, 11.517], [-1.409, 1.397, 11.426], [-9.759, 7.068, 13.896], [-9.806, 9.837, 13.466], [-7.006, 7.024, 13.444], [-9.793, 4.233, 13.454], [-4.234, 4.216, 13.419], [-4.216, 7.025, 13.416], [-7.008, 4.206, 13.405], [-1.44, 4.196, 13.478], [-1.418, 7.019, 13.463], [-12.63, 7.024, 13.492], [1.393, 4.208, 13.478], [-1.452, 1.36, 13.892], [-11.222, 5.6, 13.523], [-11.246, 8.465, 13.52], [-8.352, 5.581, 13.467], [-8.345, 8.478, 13.441], [-5.639, 2.818, 13.383], [-5.607, 5.609, 13.392], [-5.585, 8.412, 13.427], [-2.881, 2.846, 13.492], [-2.847, 5.637, 13.437], [2.84, 5.584, 13.522], [0.003, 2.823, 13.522], [-0.07, 5.565, 13.454], [-3.028, 11.606, 17.166], [-2.432, 8.165, 17.098], [-6.623, 12.886, 16.526], [-6.276, 9.476, 17.19], [-9.941, 14.532, 17.174], [-9.71, 10.746, 17.19], [-13.436, 15.799, 17.12], [-12.994, 12.395, 16.522], [-4.534, 7.885, 19.9], [-1.361, 9.957, 20.014], [-7.97, 9.278, 20.004], [-4.84, 11.361, 19.919], [-11.505, 10.652, 20.052], [-8.429, 12.791, 19.851], [-15.054, 12.062, 19.819], [-11.933, 14.221, 19.957], [-3.504, 9.723, 23.005], [-3.153, 6.211, 23.005], [-7.016, 11.128, 23.005], [-6.665, 7.616, 23.005], [-10.528, 12.533, 23.005], [-10.177, 9.021, 23.005], [-14.04, 13.938, 23.005], [-13.689, 10.426, 23.005], [-2.568, 11.596, 26.025], [-2.217, 8.084, 26.025], [-6.08, 13.001, 26.025], [-5.728, 9.489, 26.025], [-9.592, 14.406, 26.025], [-9.24, 10.894, 26.025], [-13.103, 15.81, 26.025], [-12.752, 12.299, 26.025]]}, "notes_on_the_results": {"warnings": ["The ceramic's top, from which the height is taken, is at its highest F, and 0.40 Å above the bare face's. Of the atoms in its outer 1 Å, 2 of 12 F have risen by 0.40 Å. The rest have kept their heights within 0.1 Å."]}, "run_times": ["search of a film's placings with PET-MAD (152 atoms): 190 s on 16 vCPUs (AMD EPYC).", "r²SCAN+rVV10 relaxation of a slab, 5 runs (32 to 152 atoms): 61 to 680 s each on 16 vCPUs (AMD EPYC, Intel Xeon).", "r²SCAN+rVV10 relaxation of a joined cell (152 atoms): 1,511 s on 16 vCPUs (AMD EPYC).", "r²SCAN+rVV10 relaxation of a bare slab, 2 runs (120 atoms): 85 to 294 s each on 16 vCPUs (AMD EPYC).", "r²SCAN+rVV10 relaxation of a bare film in the DFT code, 2 runs (32 atoms): 248 to 669 s each on 16 vCPUs (AMD EPYC, Intel Xeon).", "r²SCAN+rVV10 single point of a crystal (2 atoms): 6 s on 16 vCPUs (Intel Xeon).", "HSE06 single point of a crystal (2 atoms): 11 s on 16 vCPUs (Intel Xeon).", "r²SCAN+rVV10 single point of a joined cell (152 atoms): 346 s on 16 vCPUs (Intel Xeon)."]}